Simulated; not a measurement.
{"formula": "InGa2Sb3", "space_group": "Cc", "property": "point defect", "of": {"defect": "Sb vacancy", "site": ["Sb", "4a", 0.3652, 0.4079, 0.1119]}, "method": {"name": "DD-RSH-CAM supercell at one k-point, with the atoms held where r²SCAN+rVV10 left them after a search in PBEsol, and corrected for its size", "program": "VASP 6.6.1, with our DFT code for the band gap and the permittivities, and pydefect 0.10.1 for the correction", "known_error": "Seven anion vacancies' levels were 0.2 eV from measured ones on average."}, "notes": ["Those differ slightly, which adds to the error of any difference between the runs, and can by itself fail a check.", "Only the nearest neighbours are listed, so longer bonds may be left out.", "The remaining notes are on the crystal's structure and ground state.", "The ground state's two gaps alone don't show whether spin–orbit coupling has inverted the bands.", "With spin–orbit coupling a gap in r²SCAN+rVV10 is usually too narrow, unless the bands are inverted, so it needn't be nearer the real one than the gap without."], "caution": "Some of these results are doubtful; see the notes after them.", "structure": {"cell": {"a": 7.64, "b": 13.249, "c": 7.629, "beta": 109.3}, "sites": [["In", "4a", 0, 0.0855, 0], ["Ga", "4a", 0.0002, 0.4168, -0.0002], ["Ga", "4a", 0.4995, 0.246, 0.9993], ["Sb", "4a", 0.3652, 0.4079, 0.1119], ["Sb", "4a", 0.3684, 0.2412, 0.6294], ["Sb", "4a", 0.3898, 0.0817, 0.1312]], "relaxed_in": "r²SCAN+rVV10", "starting_structure": "a calculated one from the Alexandria database"}, "values": {"host_band_gap_eV": 0.74, "stable_charges": null, "transition_levels": [{"charges": "+1/-1", "above_valence_band_eV": null, "below_conduction_band_eV": null}, {"charges": "-1/-2", "above_valence_band_eV": null, "below_conduction_band_eV": null}]}, "ground_state": {"method": "r²SCAN+rVV10", "program": "our DFT code", "energy_above_hull_meV_per_atom": 7, "magnetic_order": "none"}, "notes_on_the_results": {"notes": ["Charges from +3 to −3 were calculated, in a supercell of 48 atoms whose images lie 11.7 Å apart. There, at one mean-value k-point, away from Γ, VASP relaxed 23 defect structures with PBEsol, and then, with r²SCAN+rVV10, the best at each charge that the defect held. A relaxation stops, often at its first step in the second functional, once it is predicted to gain under 4 meV more in the first or 8 meV in the second, and that gain is counted. One that runs out of steps may have up to 50 meV left. The size correction (after Kumagai and Oba) uses a static permittivity of 14.4 to 15.1 by axis, from our DFT code's perturbation theory with r²SCAN. That functional gives this crystal a direct gap of only 0.32 eV, so the permittivity is a rough one, from a coarse k-mesh that avoids the points of high symmetry. Of three sites it is on the one that is lowest at a charge of +3, by 0.04 and 0.11 eV in PBEsol. Its other charges were started only there, and on another site its levels may differ.", "VASP then ran DD-RSH-CAM on five of the defect's structures and on the perfect cell, with the atoms held. Those are the states that were stable in r²SCAN or might become so, and the hybrid hasn't tested any other charge. The valence-band top is the perfect cell's highest level, moved by r²SCAN's step from its k-point to the true top, and the gap of 0.7 eV is DD-RSH-CAM's by our DFT code. These values leave out spin–orbit coupling, which narrows the ground state's gap by 0.22 eV. DD-RSH-CAM's share of exact exchange falls from 100% at short range to 6% at long range, which is the inverse of the crystal's electronic permittivity, and is half way between at 0.4 Å.", "A carrier is widely spread in the hybrid. In so small a cell its exchange with itself and the size correction then make its level too deep, so that isn't settled.", "As the Fermi level rises through the gap, the defect's charge seems to go from +1 to −1, then −2. (+1/−1) isn't settled, and came out 0.45 eV above the valence-band top and 0.29 eV below the conduction-band bottom. It takes more than one electron at once (negative U), and there the charge 0 lies 0.12 eV higher. (−1/−2) isn't settled, and came out 0.73 eV above the valence-band top and 0.01 eV below the conduction-band bottom.", "Counting from the valence-band top, the study from r²SCAN+rVV10's energies, in HSE06's gap of 0.6 eV, has (0/−1) shallow, about 0.015 eV from the valence-band top by a hydrogen-like model; (−1/−2) at 0.36 eV; (−2/−3) at 0.51 eV. That puts (−1/−2) 0.28 eV and (−2/−3) 0.14 eV below HSE06's conduction-band bottom.", "At a charge of +1, its 2 nearest Ga (at first 2.64 Å away) move by up to 0.5 Å outwards and 0.2 Å inwards, and its 2 nearest In (at first 2.80 Å away) move about 0.7 Å inwards. At a charge of −1, its 2 nearest Ga (at first 2.64 Å away) move about 0.7 Å inwards, and its 2 nearest In (at first 2.80 Å away) move about 0.7 Å inwards. At a charge of −2, with one unpaired electron and 40% of the atoms' spin on one Ga, three Sb and one In, one In atom nearby moves 2.0 Å towards the site, and then has 2 Ga at 2.70 to 2.74 Å and 1 In at 2.85 Å.", "At a charge of −1 and −2 a carrier has a wide orbital, which in so small a cell gains up to 0.11 eV too much by exchange with itself, so it may be bound that much less.", "That near the conduction-band bottom, and at so high a charge, (−1/−2) may not lie in the gap at all, given the error of the correction for the cell's size.", "The study in r²SCAN has these doubts, which the hybrid hasn't tested. A separate search, for the crystal's doping limits, found this defect lower, with a formation energy at the valence-band top of 2.21 eV at a charge of +1, though perhaps on another site. So a stable charge or a level may be missing or wrong here.", "The remaining notes are on the crystal's structure and ground state.", "In r²SCAN+rVV10, a gap as narrow as this crystal's is often half the real one, or less."]}, "run_times": {"this_property": ["Our DFT code, r²SCAN DFPT permittivity and Born charges with their ground state (12 atoms, 5×5×5 k-mesh, further k-points of its own for the field's response): 4.3 min on 16 vCPUs (AMD EPYC).", "Our DFT code, RPA@r²SCAN dielectric matrix at one q-point with its ground state (12 atoms, 1 k-point, 1,520 empty bands, 150 eV screening cutoff): 33 s on 16 vCPUs (AMD EPYC).", "Our DFT code, DD-RSH-CAM single point (12 atoms, 36 k-points): 4.0 min on 16 vCPUs (AMD EPYC).", "Our DFT code, DD-RSH-CAM's screened stand-in single point with band energies (12 atoms, 36 k-points, bands at 1 k-point): 4.6 min on 16 vCPUs (AMD EPYC).", "Our DFT code, r²SCAN single point, 2 runs (12 atoms): 6 s (3×3×3 k-mesh) and 38 s (5×5×5 k-mesh) on 4 vCPUs.", "Our DFT code, r²SCAN single point with band energies, 4 runs (12 atoms, 4×4×4 k-mesh): from 13 s (bands at 4 k-points) to 68 s (bands at 94 k-points) on 4 vCPUs, summing to 1.9 min.", "Our DFT code, HSE06 single point with band energies (12 atoms, 36 k-points, bands at 1 k-point): 3.6 min on 16 vCPUs (Intel Xeon).", "Our DFT code, r²SCAN DFPT permittivity and Born charges with their ground state (12 atoms, 3×3×3 k-mesh): 8.5 min on 4 vCPUs (AMD EPYC 9R45).", "Our DFT code, r²SCAN DFPT Γ-point phonons with their ground state (12 atoms, 3×3×3 k-mesh): 3.0 min on one H100 GPU.", "pydefect, finite-size charge corrections, 29 runs: 2 to 3 s each on 4 vCPUs (AMD EPYC), summing to 73 s.", "Its runs, timed or not, include those on the perfect crystal, and the semilocal search for the defect's structures."]}}